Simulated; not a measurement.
{"formula": "RaIn2Po4", "space_group": "I422", "property": "refractive index and optical absorption", "method": {"name": "r²SCAN with spin–orbit coupling, by independent particles, with the shift that would give HSE06's gap without the coupling, and without excitons, local fields or phonons", "program": "dft", "known_error": "In our tests it missed 15 measured gaps of compounds of Tl, Pb or Bi by 0.4 eV on average, mostly too low, and eight refractive indices were 4% too high."}, "notes": ["Each transition is smeared by 0.1 eV, which limits how well an onset is placed.", "The remaining notes are on the crystal's structure and ground state.", "Nearly all the compounds of Po and Ra from which the hull is built are copies of like elements' compounds, so a missing competing phase is likelier than usual.", "Without spin–orbit coupling, the gap in r²SCAN+rVV10 of a compound of Pb, Bi or Po can be far wider than the real one, as it is in PbTe and Bi₂Te₃.", "With spin–orbit coupling a gap in r²SCAN+rVV10 is usually too narrow, so it needn't be nearer the real one than the gap without."], "caution": "Some of these results are doubtful; see the notes after them.", "values": {"refractive_index_at_long_wavelengths": 3.27, "electronic_permittivity": 10.7, "refractive_index_at_589_nm": 3.09, "refractive_index_at_589_nm_by_polarisation": {"across c": 2.99, "along c": 3.34}, "birefringence_at_long_wavelengths": 0.55, "birefringence_at_589_nm": 0.351, "abbe_number": null, "onset_of_direct_absorption_at_1_per_μm_eV": 1.14, "onset_above_band_gap_eV": 0.85, "onset_of_direct_absorption_at_10_per_μm_eV": 1.59, "direct_absorption_at_589_nm_per_μm": 32, "efficiency_of_an_ideal_solar_cell_0.5_μm_thick_by_direct_absorption_percent": 2.6}, "structure": {"cell": {"a": 8.917, "c": 7.254}, "sites": [["Ra", "2a", 0, 0, 0], ["In", "4c", 0, 0.5, 0], ["Po", "8j", 0.3193, 0.8193, 0.25]], "relaxed_in": "r²SCAN+rVV10", "starting_structure": "a guess, made by putting other elements into another crystal's structure, with its cell estimated from like compounds, by learned potentials and a fit to DFT's volumes"}, "ground_state": {"method": "r²SCAN+rVV10", "program": "dft", "energy_above_hull_meV_per_atom": 9, "magnetic_order": "none"}, "notes_on_the_results": {"notes": ["Every transition is moved up by 0.31 eV, which without the coupling would make the least direct gap 1.42 eV, as in HSE06. The coupling narrows r²SCAN's least direct gap by 0.36 eV, to 0.75 eV, which the shift makes 1.06 eV. It narrows r²SCAN's band gap by 0.54 eV, and the same change turns the 0.84 eV in HSE06 into 0.30 eV.", "Some polarisation reaches 1 per μm at 1.07 eV, and at 1.22 eV all of them do, a spread of 0.16 eV. By axis, it is first reached at 1.22 eV across c and 1.07 eV along c.", "Up to 8 eV, the mean ε₂, smoothed by 0.1 eV, has peaks of 12 at 1.9 eV and 9.9 at 4.3 eV.", "Light of 589 nm lies above the direct gap, so the index there is the real part of a complex one, which we haven't tested and which can change fast with the wavelength. The mean index doesn't rise from 656 nm to 486, where it is 3.72 and 3.10, so it has no Abbe number.", "Sunlight (AM1.5G) offers 69.0 mA/cm² above the band gap of 0.30 eV, of which a film 500 nm thick on a mirror, with no reflection at its front, absorbs 42.3 by direct transitions. With only the radiative loss of a perfect absorber with that gap, a film's efficiency would be 2.6%. With so indirect a gap a real film also absorbs with a phonon's help, as silicon does, and could be far more efficient.", "Without the coupling, by the same functional and shift, absorption would reach 1 per μm at 1.73 eV, which is 0.89 eV above its band gap of 0.84 eV; the spread between polarisations would be 0.18 eV; at 589 nm the absorption would be 17 per μm and the index 4.36; a film's efficiency would be 11.3%.", "The coupling could be strong enough here to have inverted the bands, which this crystal's symmetry wouldn't show. If it has, this isn't an ordinary insulator's spectrum.", "The remaining notes are on the crystal's structure and ground state.", "The crystal lies 9 meV per atom above another structure of this formula, one built by analogy with a form of BaAl₂Te₄, in space group P4/nbm."]}, "run_times": {"this_property": ["r²SCAN single point, 2 runs (7 atoms): 13 s (32 k-points) and 26 s (5×5×5 k-mesh) on 4 vCPUs (Intel Xeon).", "r²SCAN single point with band energies, 2 runs (7 atoms, 96 k-points): 12 s (bands at 6 k-points) and 61 s (bands at 51 k-points) on 4 vCPUs.", "HSE06 single point with band energies (7 atoms, 45 k-points, bands at 4 k-points): 33 s on 32 vCPUs (Intel Xeon).", "r²SCAN+SOC single point with band energies (7 atoms, 45 k-points, with a search for the band edges over many further k-points): 4.5 min on 16 vCPUs (Intel Xeon).", "r²SCAN+SOC ground state and band symmetries (7 atoms, 4×4×4 k-mesh): 51 s on 16 vCPUs (AMD EPYC).", "r²SCAN+SOC single point with independent-particle optics (7 atoms, 6×6×6 k-mesh, 18×18×18 k-mesh for the optics, 108 empty bands): 22 min on 32 vCPUs (AMD EPYC).", "r²SCAN single point with independent-particle optics (7 atoms, 6×6×6 k-mesh, 18×18×18 k-mesh for the optics, 54 empty bands): 11 min on 16 vCPUs (Intel Xeon).", "r²SCAN single point with independent-particle optics (7 atoms, 5×5×5 k-mesh, 54 empty bands, k·p interpolation between the k-points): 12 min on 4 vCPUs (Intel Xeon).", "Together these used 17 vCPU-hours."]}}